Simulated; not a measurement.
{"formula": "NaCuMnTe2", "space_group": "P3m1", "property": "magnetic ground state among collinear orders", "method": {"name": "r²SCAN+rVV10", "program": "dft", "known_error": "On insulators without a U in our tests, it told rightly whether a magnet has a net moment or is an antiferromagnet in 124 of 135, missed measured ordered moments by 0.4 μB on average, and gave an order to 9 of 22 that really have none. Its competing phases and elements may have used any of our builds. Put on one zero, their energies agreed within 0.13 meV per atom in nine of ten, but about one magnetic run in fifty ended in another state."}, "notes": ["The moments are spins alone, and a site's is that within a sphere whose radius is about 0.4 of its atom's shortest bond.", "A label such as Te2 counts that element's sites, in the structure's order.", "The values with spin–orbit coupling rest on a further run, with no atom moved and the spins started along c. All the others leave it out.", "Without a U, the gap in r²SCAN+rVV10 of a compound with moments on an open d shell can be several times too narrow.", "With spin–orbit coupling a gap in r²SCAN+rVV10 is usually too narrow, so it needn't be nearer the real one than the gap without."], "caution": "Some of these results are doubtful; see the notes after them.", "structure": {"cell": {"a": 4.335, "c": 7.64}, "sites": [["Na", "1a", 0, 0, 0], ["Cu", "1b", "1/3", "2/3", 0.3699], ["Mn", "1c", "2/3", "1/3", 0.5885], ["Te", "1b", "1/3", "2/3", 0.7279], ["Te", "1c", "2/3", "1/3", 0.2447]], "relaxed_in": "r²SCAN+rVV10", "starting_structure": "a calculated one, made by putting other elements into a structure from the Materials Project or the Crystallography Open Database and relaxing it with the learned potential PET-OMat"}, "values": {"magnetic_order": "antiferromagnetic", "kind_of_order_is_decided_in_this_method": true, "net_moment_μB_per_formula_unit": 0.0, "site_moments_μB": {"Mn": [4.19, -4.19], "Te2": [0.04, -0.04]}, "with_spin_orbit": {"sizes_of_spin_moments_μB": {"Mn": 4.19}}, "without_it_on_the_same_k_points": {"sizes_of_spin_moments_μB": {"Mn": 4.19}}, "list_of_orders": [{"order": "the ground state's order (spins opposed in 2/3 of the Mn–Mn pairs at 4.36 Å and none at 7.63 Å)", "energy_meV_per_magnetic_atom": -82}, {"order": "spins opposed in 2/3 of the Mn–Mn pairs at 4.36 Å and all at 7.63 Å", "energy_meV_per_magnetic_atom": -81}, {"order": "spins opposed in none of the Mn–Mn pairs at 4.36 Å and all at 7.63 Å", "energy_meV_per_magnetic_atom": -4.9}, {"order": "parallel spins", "energy_meV_per_magnetic_atom": 0}]}, "ground_state": {"method": "r²SCAN+rVV10", "program": "dft", "energy_above_hull_meV_per_atom": 11}, "notes_on_the_results": {"notes": ["By their coarse meshes of k-points, the list's energies can be several meV off.", "Spins are opposed in 2/3 of the Mn–Mn pairs at 4.33 Å. The spins form alternating (100) layers, 3.8 Å apart.", "This is the lowest state found from four collinear starts. The list's distances and energies, per Mn, are from rougher runs with fewer k-points, on the structure relaxed from parallel spins. With the two compared states relaxed and with the full k-points, this state lies 86 meV per Mn below parallel spins.", "By our own fit to the orders' energies, the Mn–Mn pairs at 4.36 Å favour opposed spins, yet this order has 1/3 of them parallel. So a non-collinear order, which this search leaves out, is likely to be lower.", "In its magnetic order, a distortion strains the crystal by up to 0.2% and shifts atoms by up to 0.02 Å, which is averaged out in the structure that is given. Before that averaging, Mn has 4 Te (1 at 2.63, 1 at 2.70 and 2 at 2.73 Å)."]}}